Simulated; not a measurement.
{"formula": "CsRe3Se4Br2", "space_group": "P2_1/c", "property": "electric field gradients and quadrupole couplings", "method": {"name": "r²SCAN+rVV10", "program": "dft", "known_error": "In our tests on 74 crystals, 83 quadrupole couplings of various elements lay typically 10% from the measured ones, and within 25% four times in five, though small ones can be far off."}, "notes": ["The gradients are for atoms at rest. Vzz is the tensor's principal value of largest size. A coupling is the size of eQVzz/h, for the isotope's tabulated quadrupole moment Q (Stone, IAEA, INDC(NDS)-0833, 2021). A site's number counts its element's sites in the structure's order. The gradients are calculated with harder PAW data than usual, which can change the gradients at elements other than Re by about a tenth.", "Spin–orbit coupling is left out, which can move the gradients at and beside Re. In our tests it moved some heavy elements' by next to nothing, and Bi's in Bi₂Se₃ by over half.", "The remaining notes are on the crystal's structure and ground state.", "The gap in r²SCAN+rVV10 is typically 20 to 30% too narrow, by our tests."], "caution": "Some of these results are doubtful; see the notes after them.", "values": {"sites": {"Cs": {"Vzz_1e21_V_per_m2": -4.92, "asymmetry": 0.84, "isotope": "133Cs", "quadrupole_coupling_size_MHz": 0.408, "highest_NQR_line_MHz": 0.081}, "Re1": {"Vzz_1e21_V_per_m2": -2.81, "asymmetry": 0.93, "Vzz_axis": "at 68° to its shortest bond (to Se)", "isotope": "187Re", "quadrupole_coupling_size_MHz": 132, "highest_NQR_line_MHz": 35.3}, "Re2": {"Vzz_1e21_V_per_m2": -4.06, "asymmetry": 0.2, "Vzz_axis": "at 78° to its shortest bond (to Se)", "isotope": "187Re", "quadrupole_coupling_size_MHz": 190, "highest_NQR_line_MHz": 56.6}, "Re3": {"Vzz_1e21_V_per_m2": 12.0, "asymmetry": 0.68, "Vzz_axis": "at 89° to its shortest bond (to Se)", "isotope": "187Re", "quadrupole_coupling_size_MHz": 562, "highest_NQR_line_MHz": 157}, "Se1": {"Vzz_1e21_V_per_m2": 8.52, "asymmetry": 0.17}, "Se2": {"Vzz_1e21_V_per_m2": 5.91, "asymmetry": 0.8}, "Se3": {"Vzz_1e21_V_per_m2": 6.26, "asymmetry": 0.72}, "Se4": {"Vzz_1e21_V_per_m2": -11.1, "asymmetry": 0.48}, "Br1": {"Vzz_1e21_V_per_m2": 35.0, "asymmetry": 0.13, "isotope": "79Br", "quadrupole_coupling_size_MHz": 261, "highest_NQR_line_MHz": 131}, "Br2": {"Vzz_1e21_V_per_m2": 35.5, "asymmetry": 0.13, "isotope": "79Br", "quadrupole_coupling_size_MHz": 265, "highest_NQR_line_MHz": 133}}}, "structure": {"cell": {"a": 6.573, "b": 18.624, "c": 9.945, "beta": 115.35}, "sites": [["Cs", "4e", 0.042, 0.1892, 0.0477], ["Re", "4e", 0.1438, 0.58, 0.1115], ["Re", "4e", 0.174, 0.0609, 0.6541], ["Re", "4e", 0.2115, 0.0046, 0.4261], ["Se", "4e", 0.1045, 0.522, 0.3307], ["Se", "4e", 0.1785, 0.6288, 0.8844], ["Se", "4e", 0.237, 0.1383, 0.466], ["Se", "4e", 0.4835, 0.0149, 0.2966], ["Br", "4e", 0.3305, 0.695, 0.2549], ["Br", "4e", 0.4081, 0.147, 0.8636]], "relaxed_in": "r²SCAN+rVV10", "starting_structure": "a measured one from the Crystallography Open Database"}, "ground_state": {"method": "r²SCAN+rVV10", "program": "dft", "energy_above_hull_meV_per_atom": 0, "magnetic_order": "none"}, "notes_on_the_results": {"notes": ["By Löwdin's projections, Re1's d orbitals hold 5.84 electrons, and dxy + dx²−y² − (dxz + dyz)/2 − dz² is +0.05, with z along the axis of Vzz; Re2's d orbitals hold 5.84 electrons, and dxy + dx²−y² − (dxz + dyz)/2 − dz² is +0.06, with z along the axis of Vzz; Re3's d orbitals hold 5.90 electrons, and dxy + dx²−y² − (dxz + dyz)/2 − dz² is +0.03, with z along the axis of Vzz. These counts move charge from anions to cations, so they compare only between sites with like neighbours, and to about 0.03 electron. A positive imbalance makes Vzz more positive, but uneven p orbitals, which aren't counted, often outweigh it.", "Where the asymmetry is near 1, Vzz's sign and axis say little."]}, "run_times": {"this_property": ["r²SCAN+rVV10 single point with electric field gradients (40 atoms, 40 k-points, 800 eV cutoff): 8.6 min on 16 vCPUs (AMD EPYC).", "r²SCAN+rVV10 single point (40 atoms, 40 k-points): 80 s on 16 vCPUs (AMD EPYC).", "Together these used 2.6 vCPU-hours."]}}